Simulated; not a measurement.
{"formula": "SrV6O11", "space_group": "P2_1/m", "property": "electric field gradients and quadrupole couplings", "method": {"name": "r²SCAN+U (U = 1 eV on V)", "program": "dft", "known_error": "In our tests on 74 crystals, none a known magnet or with a U, 83 quadrupole couplings lay typically 10% from the measured ones, but small ones can be far off, and in four salts with nearly degenerate d orbitals Fe's Mössbauer splittings were mostly 1.6 to 3 times too large."}, "notes": ["The gradients are for atoms at rest. Vzz is the tensor's principal value of largest size. A coupling is the size of eQVzz/h, for the isotope's tabulated quadrupole moment Q (Stone, IAEA, INDC(NDS)-0833, 2021). A site's number counts its element's sites in the structure's order.", "The gradients are those of the magnetic state, whose order, uneven filling of the orbitals or slight distortion can give a site a gradient or an asymmetry that the structure's symmetry forbids. Where it makes a site's atoms differ, the largest is given. An NQR line leaves out the hyperfine field of that order, which would split it.", "The remaining notes are on the crystal's structure and ground state.", "The crystal's structure is within 0.1 Å of space group P6_3/mmc.", "In our tests on oxides, the gap in r²SCAN with a U missed measured ones by 0.5 eV on average, and was about as often too wide as too narrow.", "r²SCAN+U can choose the wrong magnetic order, or give one to a crystal that really has none.", "With a U, an order of the d orbitals can distort a crystal far more than it really does."], "caution": "Some of these results are doubtful; see the notes after them.", "values": {"sites": {"Sr": {"Vzz_1e21_V_per_m2": -6.0, "asymmetry": 0.1, "isotope": "87Sr", "quadrupole_coupling_size_MHz": 44.3, "highest_NQR_line_MHz": 7.37}, "V1": {"Vzz_1e21_V_per_m2": -4.55, "asymmetry": 0.85, "Vzz_axis": "at 64° to its shortest bond (to O)", "isotope": "51V", "quadrupole_coupling_size_MHz": 5.72, "highest_NQR_line_MHz": 1.13}, "V2": {"Vzz_1e21_V_per_m2": 5.36, "asymmetry": 0.63, "Vzz_axis": "at 46° to its shortest bond (to O)", "isotope": "51V", "quadrupole_coupling_size_MHz": 6.74, "highest_NQR_line_MHz": 1.38}, "V3": {"Vzz_1e21_V_per_m2": -4.93, "asymmetry": 0.23, "Vzz_axis": "towards a neighbouring O", "isotope": "51V", "quadrupole_coupling_size_MHz": 6.19, "highest_NQR_line_MHz": 1.32}, "V4": {"Vzz_1e21_V_per_m2": -6.16, "asymmetry": 0.58, "Vzz_axis": "at 79° to its shortest bond (to O)", "isotope": "51V", "quadrupole_coupling_size_MHz": 7.74, "highest_NQR_line_MHz": 1.6}, "V5": {"Vzz_1e21_V_per_m2": -6.01, "asymmetry": 0.72, "Vzz_axis": "towards a neighbouring O", "isotope": "51V", "quadrupole_coupling_size_MHz": 7.56, "highest_NQR_line_MHz": 1.53}, "O1": {"Vzz_1e21_V_per_m2": 4.04, "asymmetry": 0.54, "isotope": "17O", "quadrupole_coupling_size_MHz": 2.5, "highest_NQR_line_MHz": 0.714}, "O2": {"Vzz_1e21_V_per_m2": 4.6, "asymmetry": 0.66, "isotope": "17O", "quadrupole_coupling_size_MHz": 2.85, "highest_NQR_line_MHz": 0.798}, "O3": {"Vzz_1e21_V_per_m2": 2.96, "asymmetry": 0.64, "isotope": "17O", "quadrupole_coupling_size_MHz": 1.83, "highest_NQR_line_MHz": 0.515}, "O4": {"Vzz_1e21_V_per_m2": 1.76, "asymmetry": 0.58, "isotope": "17O", "quadrupole_coupling_size_MHz": 1.09, "highest_NQR_line_MHz": 0.31}, "O5": {"Vzz_1e21_V_per_m2": 2.9, "asymmetry": 0.12, "isotope": "17O", "quadrupole_coupling_size_MHz": 1.79, "highest_NQR_line_MHz": 0.536}, "O6": {"Vzz_1e21_V_per_m2": 1.98, "asymmetry": 0.43, "isotope": "17O", "quadrupole_coupling_size_MHz": 1.22, "highest_NQR_line_MHz": 0.355}, "O7": {"Vzz_1e21_V_per_m2": -2.21, "asymmetry": 0.86, "isotope": "17O", "quadrupole_coupling_size_MHz": 1.37, "highest_NQR_line_MHz": 0.37}}}, "structure": {"cell": {"a": 5.759, "b": 13.02, "c": 5.851, "beta": 119.4}, "sites": [["Sr", "2e", 0.1686, 0.25, 0.834], ["V", "2a", 0, 0, 0], ["V", "2b", 0.5, 0, 0], ["V", "2c", 0, 0, 0.5], ["V", "2e", 0.8312, 0.25, 0.1634], ["V", "4f", 0.4956, 0.6444, 0.4942], ["O", "2e", 0.1934, 0.25, 0.3507], ["O", "2e", 0.6495, 0.25, 0.3518], ["O", "2e", 0.6551, 0.25, 0.8197], ["O", "4f", 0.1505, 0.5827, 0.3234], ["O", "4f", 0.1751, 0.5914, 0.8374], ["O", "4f", 0.3285, 0.0814, 0.6762], ["O", "4f", 0.3314, 0.0804, 0.1473]], "relaxed_in": "r²SCAN+U (U = 1 eV on V)", "starting_structure": "a calculated one from the Materials Project"}, "ground_state": {"method": "r²SCAN+U", "program": "dft", "energy_above_hull_meV_per_atom": 4, "magnetic_order": "ferrimagnetic"}, "notes_on_the_results": {"notes": ["By Löwdin's projections, V2's d orbitals hold 3.21 electrons, and dxy + dx²−y² − (dxz + dyz)/2 − dz² is +0.36, with z along the axis of Vzz; V4's d orbitals hold 3.22 electrons, and dxy + dx²−y² − (dxz + dyz)/2 − dz² is −0.38, with z along the axis of Vzz; V5's d orbitals hold 3.25 electrons, and dxy + dx²−y² − (dxz + dyz)/2 − dz² is −0.52, with z along the axis of Vzz. These counts move charge from anions to cations, so they compare only between sites with like neighbours, and to about 0.03 electron. A positive imbalance makes Vzz more positive, but uneven p orbitals, which aren't counted, often outweigh it.", "Where the asymmetry is near 1, Vzz's sign and axis say little.", "The remaining notes are on the crystal's structure and ground state.", "The crystal's relaxation began in space group P6_3/mmc with 36 atoms in the primitive cell, and didn't keep that symmetry.", "Learned potentials relaxed some other structures of this formula and put them higher, and DFT didn't calculate them, so one may still be lower.", "The electrons with a U may settle in several states, and this is the lowest that a search found in this cell."]}, "run_times": {"this_property": ["r²SCAN+U single point with electric field gradients (36 atoms, 120 k-points, spin-polarised): 73 s on 16 vCPUs (AMD EPYC).", "r²SCAN+U single point (36 atoms, 120 k-points, spin-polarised): 1.9 min on 16 vCPUs (AMD EPYC).", "Together these used 50 vCPU-minutes."]}}